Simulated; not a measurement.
{"formula": "AgCuSe", "space_group": "C2/m", "property": "band gap", "method": {"name": "HSE06, without phonons or spin–orbit coupling", "program": "dft", "known_error": "In our tests HSE06 closed several narrow gaps, of up to 0.3 eV, and an optical one of 0.75 eV. A zero can also be false where the real crystal has a lower symmetry."}, "notes": ["The calculation keeps the crystal's symmetry, so it could miss a gap that needs orbitals or charges to order, or atoms to pair.", "The remaining notes are on the crystal's structure and ground state.", "r²SCAN puts Cu's and Ag's filled d levels too high, so such a compound's gap is typically 0.6 to 1.1 eV too narrow, and can close."], "caution": "The crystal's structure or ground state is in some doubt; see the notes after the results.", "values": {"band_gap_eV": 0.0}, "structure": {"cell": {"a": 7.688, "b": 5.139, "c": 6.198, "beta": 101.51}, "sites": [["Ag", "4i", 0.0522, 0, 0.2603], ["Cu", "4e", 0.25, 0.25, 0], ["Se", "4i", 0.2948, 0, 0.7063]], "relaxed_in": "r²SCAN", "starting_structure": "a calculated one from the Alexandria database"}, "ground_state": {"method": "r²SCAN", "program": "dft", "energy_above_hull_meV_per_atom": 8, "band_gap_eV": 0.0, "magnetic_order": "none"}, "notes_on_the_results": {"notes": ["The bands touch, cross or nearly do, so any gap is under 0.05 eV.", "The band edges aren't followed once the gap has closed, so how far the bands overlap or have crossed is unknown.", "The remaining notes are on the crystal's structure and ground state.", "Only estimates put some other structures of this formula higher, so one may still be lower. They rest partly on a stored DFT result in the DFT code's r²SCAN+rVV10, shifted by a fit to the scale of the DFT code's r²SCAN, and partly on a structure that a learned potential relaxed, and DFT didn't."]}, "run_times": {"this_property": ["HSE06 single point with band energies (6 atoms, 147 k-points, bands at 4 k-points): 34 s on 16 vCPUs (AMD EPYC).", "HSE06 single point (6 atoms, 147 k-points): 46 s on 16 vCPUs (AMD EPYC).", "Together these used 21 vCPU-minutes."]}}